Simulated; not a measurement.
{"formula": "GdNpO5", "space_group": "C2/c", "property": "band gap", "method": {"name": "HSE06, without phonons or spin–orbit coupling, but for the values that name the coupling", "program": "dft", "known_error": "In our three tests on gaps that end in an empty f level, HSE06 without spin–orbit coupling lay 0 to 1.1 eV above the measured optical gap."}, "notes": ["HSE06's band edges were sought on its k-mesh, at points where the ground state's bands lie at or near their edges, and where its own levels pointed to a narrower gap. So a place that symmetry doesn't fix is usually taken from those bands, and is only rough.", "That is with the moments along c, and is only an estimate, since a magnet's band edges may be other states in the two methods.", "Coordinates of k are in the reciprocal axes of the conventional cell.", "The remaining notes are on the crystal's structure and ground state.", "r²SCAN can choose the wrong magnetic order, or give one to a crystal that really has none."], "caution": "The crystal's structure or ground state is in some doubt; see the notes after the results.", "values": {"band_gap_eV": 3.0, "gap_type": "indirect, but nearly direct", "valence_top_at": "near k = (0.35, 0, 0.02)", "conduction_bottom_at": "zone-boundary point k = (1, 0, 0)", "least_direct_gap_eV": 3.02, "least_direct_gap_at": "Γ", "band_gap_with_spin_orbit_eV": 2.67}, "structure": {"cell": {"a": 9.261, "b": 6.553, "c": 8.099, "beta": 115.95}, "sites": [["Gd", "4e", 0, 0.4568, 0.25], ["Np", "4a", 0, 0, 0], ["O", "4e", 0, 0.1086, 0.25], ["O", "8f", 0.0071, 0.2994, 0.9639], ["O", "8f", 0.2259, 0.0119, 0.6162]], "relaxed_in": "r²SCAN", "starting_structure": "a guess, made by putting other elements into another crystal's structure, and relaxing or resizing it with learned potentials"}, "ground_state": {"method": "r²SCAN", "program": "dft", "energy_above_hull_meV_per_atom": 27, "band_gap_eV": 1.33, "band_gap_with_spin_orbit_eV": 1.0, "magnetic_order": "antiferromagnetic", "kind_of_order_is_decided_in_this_method": false}, "notes_on_the_results": {"notes": ["The gap with spin–orbit coupling is HSE06's, less the 0.33 eV that the coupling takes from the gap in r²SCAN on this structure.", "The remaining notes are on the crystal's structure and ground state.", "The magnetic order is undecided, since the lowest states are too close to rank with confidence."]}, "run_times": {"this_property": ["HSE06 single point with band energies (14 atoms, 45 k-points, bands at 7 k-points, spin-polarised): 6.3 min on 16 vCPUs (Intel Xeon)."]}}